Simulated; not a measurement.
{"formula": "V6GeSi", "space_group": "Pm-3", "property": "orbital make-up of the electronic states", "method": {"name": "r²SCAN, with Löwdin's projections of the states", "program": "our DFT code", "known_error": "In our tests on 61 crystals, our DFT code and VASP agreed within 0.05 eV on a centre and 1 point on a share nine times in ten, but another choice of orbitals often changes a share by 10 to 60% of itself, and typically moves a centre by 0.1 eV, or by 0.3 for an early metal's d and 0.7 for a metal's p."}, "notes": ["Our DFT code projects the states on free atoms' orbitals, made orthogonal by Löwdin's method, and our own script averages over energy, so counts and shares are approximate.", "A shell's centre is the mean energy of the middle 80% of its filled states, over all its element's atoms, and its marks are the means around their 10% and 90% points. Its count includes its share of the bonds, so a formally empty shell has one too.", "Energies are from the Fermi level, and states are counted down to −17 eV. A shell may have gaps between its marks, so its centre is a mean and needn't be a level. Weight in a distant band can pull a mark far out, and the centre too.", "Densities of states are of both spins, and are converged to about 5%, except beside narrow peaks and in dips. Those at the Fermi level are averaged over about 0.1 eV, so beside a steep edge they take in its tail.", "The rest of the states lies in shells that aren't named, such as most elements' outer s, or in no orbital, as between the atoms. Most metals' empty p shells aren't projected on, so their neighbours' counts and shares take in part of that weight."], "caution": "The crystal's structure or ground state is in some doubt; see the notes after the results.", "structure": {"cell": {"a": 4.706}, "sites": [["V", "6f", 0.2561, 0, 0.5], ["Ge", "1a", 0, 0, 0], ["Si", "1b", 0.5, 0.5, 0.5]], "relaxed_in": "r²SCAN", "starting_structure": "a calculated one from the Materials Project"}, "values": {"filled_shells": {"V 3d": {"electrons_per_atom": 4.0, "centre_eV": -1.52, "lower_mark_eV": -3.8, "upper_mark_eV": -0.2}, "Ge 4s": {"electrons_per_atom": 1.3, "centre_eV": -9.63, "lower_mark_eV": -10.3, "upper_mark_eV": -6.9}, "Ge 4p": {"electrons_per_atom": 3.3, "centre_eV": -3.61, "lower_mark_eV": -5.2, "upper_mark_eV": -1.4}, "Si 3p": {"electrons_per_atom": 3.2, "centre_eV": -3.53, "lower_mark_eV": -5.2, "upper_mark_eV": -1.5}}, "states_at_the_fermi_level_per_eV_per_atom": 1.13, "mean_states_per_eV_per_atom_in_ranges_from_the_fermi_level": {"−1.5 to 0 eV": 1.17, "−0.3 to 0 eV": 1.56, "0 to 0.3 eV": 0.82, "0 to 1.5 eV": 0.61}, "shares_at_the_fermi_level_percent": {"V 3d": 89, "Si 3p": 2, "Ge 4p": 2, "the rest": 8}, "states_at_the_fermi_level_per_eV_per_atom_of_its_element": {"V 3d": 1.34, "Ge 4s": 0.016, "Ge 4p": 0.17, "Si 3p": 0.17}}, "ground_state": {"method": "r²SCAN", "program": "our DFT code", "energy_above_hull_meV_per_atom": 0, "magnetic_order": "ferromagnetic", "kind_of_order_is_decided_in_this_method": false}, "notes_on_the_results": {"notes": ["Within 1.5 eV of the Fermi level the density of states, per eV and atom and averaged over about 0.1 eV, is highest (1.71) at −0.20 eV. It stays above half of that from −0.88 to +0.18 eV. Within 1.5 eV of the Fermi level it is lowest (0.39) at +0.40 eV.", "The remaining notes are on the crystal's structure and ground state.", "The magnetic order is undecided, since the lowest states are too close to rank with confidence. DFT often gives a metal weak moments that the real one lacks, so this one's may not be real."]}, "run_times": {"this_property": ["Our DFT code, r²SCAN single point with density of states (8 atoms, 8×8×8 k-mesh, 14×14×14 k-mesh for the density of states, spin-polarised): 23 s on 16 vCPUs (AMD EPYC)."]}}